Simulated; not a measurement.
{"material": "Ag(001) on Si-ended Ti₃SiC₂(0001) (312 MAX structure)", "family": "metal films on conducting carbides and nitrides", "design": {"metal": "Ag(001)", "substrate": "Ti3SiC2(0001):Si"}, "interface": "Ag(001) on Si-ended Ti₃SiC₂(0001) (312 MAX structure)", "metal_structure": "fcc", "model": "A clean film on a clean face, at 0 K. It is strained to a common cell with at least six of its atoms to a layer, and never to a smaller one or a multiple of that, even where the two lattices match, so it usually meets the face at many different sites. The work of adhesion is the work to part them, or twice the metal's surface energy if that is less. The contact angle follows from it by the Young–Dupré equation.", "method": "r²SCAN+rVV10 with PAW at 450 eV, in the DFT code. The learned potential PET-MAD searched for the face's reconstruction and the film's placing, and DFT relaxed the lowest that it found, with the ceramic's lower half held and the film's outer layers rigid. There is no dipole correction. Each material's crystal and surface energy, and an insulator's band edges, were calculated once beforehand, and aren't among this design's timed runs.", "check_against_measurements": {"summary": "The work of adhesion was compared with published wetting, mostly read at second hand (Samsonov 1980, Xiao 1996, Nicholas 1998, Frage 2002, and others). Nearly all is of liquid drops, whose works were divided by 0.78, the median ratio of the liquids' measured tensions to the calculated surface energies. Only six pairs on these crystals were scored, too few for a verdict. Changes between Ag, Cu, Co and Ni on TiN were 0.89 J/m² off, against 1.68 for predicting none. The one change of substrate was 2.7 J/m² off, against a single doubtful angle for Co on ZrN, so the least change is supported only for a change of metal. On TiN and TiC, Ag, Cu, Co and Sn came out 0.5 to 1.2 J/m² too high. Pairs that reacted in the laboratory or were disputed were left out, though some are allowed here, such as Co on TiC. The angle was not scored, and the height is unchecked. Those six are all on the rock salt structure. Two that were found later, Cu on Mo₂C and Ag on Ti₂SnC, were missed by 0.1 and 0.2 J/m². The second was calculated to wet fully, so its value is just twice silver's surface energy. The other structures are unchecked, as are films of Sb, Bi and compounds.", "properties": {"work of adhesion": {"bar": "missed, with an error in a change of 1.30 J/m² where at most 0.45 was allowed, on 4 independent changes where 8 were needed", "least_change_taken_as_resolved": "1.5 J/m²"}}}, "warnings": ["This face's ending names its highest atoms, or an ionic crystal's highest cation, which needn't make up its whole outer plane."], "caution": "Some of these results are doubtful; see the notes after them.", "work_of_adhesion_J_per_m2": 2.21, "work_to_part_J_per_m2": 2.21, "work_to_part_before_sides_relax_J_per_m2": 2.62, "work_to_part_by_PET_MAD_J_per_m2": 2.28, "given_back_as_sides_relax_J_per_m2": {"film": 0.09, "ceramic": 0.33}, "contact_angle_degrees": 45, "metal_surface_energy_J_per_m2": 1.29, "ceramic_surface_energy_mean_of_both_faces_J_per_m2": 3.21, "first_layer_above_highest_ceramic_atom_angstrom": 1.99, "first_layer_to_nearest_ceramic_atom": {"Ag–Ti": {"least_angstrom": 3.84, "mean_angstrom": 4.37, "film_atoms": 11, "film_atoms_near_the_least": 2, "near_means_within_angstrom": 0.35}, "Ag–C": {"least_angstrom": 5.18, "mean_angstrom": 5.46, "film_atoms": 11, "film_atoms_near_the_least": 6, "near_means_within_angstrom": 0.35}, "Ag–Si": {"least_angstrom": 2.42, "mean_angstrom": 2.52, "film_atoms": 11, "film_atoms_near_the_least": 11, "near_means_within_angstrom": 0.35}}, "in_the_top_angstrom_of_a_cell_of_the_bare_face": "1 Si", "area_angstrom2": 97.4, "film_principal_strains": [0.0624, 0.0037], "angle_as_laid_between_film_shortest_in_plane_bond_and_face_shortest_repeat_degrees": 13.9, "k_mesh": [3, 3, 1], "crystals": ["Ti₃SiC₂ is indexed in P63/mmc, with a = 3.062 Å, c = 17.650 Å, as DFT relaxed it. It started from the Crystallography Open Database's entry 9009647, which PET-MAD relaxed first."], "structure_relaxed_by_PET_MAD": {"cell_angstrom": [[-4.592, -7.954, 0.0], [10.715, -2.651, 0.0], [0.0, 0.0, 34.974]], "elements": ["Ti", "Ti", "Ti", "Ti", "Ti", "Ti", "Ti", "Ti", "Ti", "Ti", "Ti", "Ti", "C", "C", "C", "C", "C", "C", "C", "C", "C", "C", "C", "C", "Ti", "Ti", "Ti", "Ti", "Ti", "Ti", "Ti", "Ti", "Ti", "Ti", "Ti", "Ti", "C", "C", "C", "C", "C", "C", "C", "C", "C", "C", "C", "C", "Ti", "Ti", "Ti", "Ti", "Ti", "Ti", "Ti", "Ti", "Ti", "Ti", "Ti", "Ti", "Si", "Si", "Si", "Si", "Si", "Si", "Si", "Si", "Si", "Si", "Si", "Si", "Ti", "Ti", "Ti", "Ti", "Ti", "Ti", "Ti", "Ti", "Ti", "Ti", "Ti", "Ti", "C", "C", "C", "C", "C", "C", "C", "C", "C", "C", "C", "C", "Ti", "Ti", "Ti", "Ti", "Ti", "Ti", "Ti", "Ti", "Ti", "Ti", "Ti", "Ti", "C", "C", "C", "C", "C", "C", "C", "C", "C", "C", "C", "C", "Ti", "Ti", "Ti", "Ti", "Ti", "Ti", "Ti", "Ti", "Ti", "Ti", "Ti", "Ti", "Si", "Si", "Si", "Si", "Si", "Si", "Si", "Si", "Si", "Si", "Si", "Si", "Ag", "Ag", "Ag", "Ag", "Ag", "Ag", "Ag", "Ag", "Ag", "Ag", "Ag", "Ag", "Ag", "Ag", "Ag", "Ag", "Ag", "Ag", "Ag", "Ag", "Ag", "Ag", "Ag", "Ag", "Ag", "Ag", "Ag", "Ag", "Ag", "Ag", "Ag", "Ag", "Ag", "Ag", "Ag", "Ag", "Ag", "Ag", "Ag", "Ag", "Ag", "Ag", "Ag", "Ag"], "positions_angstrom": [[1.532, -6.186, 5.5], [-1.53, -6.186, 5.5], [6.124, -8.837, 5.5], [3.063, -3.534, 5.5], [0.001, -3.534, 5.5], [7.655, -6.186, 5.5], [4.593, -6.186, 5.5], [0.001, -8.837, 5.5], [1.532, -0.883, 5.5], [9.186, -3.534, 5.5], [6.124, -3.534, 5.5], [3.063, -8.837, 5.5], [3.062, -7.069, 6.531], [0.001, -7.069, 6.531], [-3.061, -7.069, 6.531], [4.593, -4.418, 6.531], [1.532, -4.418, 6.531], [-1.53, -4.418, 6.531], [6.124, -7.069, 6.531], [6.124, -1.767, 6.531], [3.062, -1.767, 6.531], [0.001, -1.767, 6.531], [7.655, -4.418, 6.531], [4.593, -9.721, 6.531], [4.593, -7.953, 7.865], [1.532, -7.953, 7.865], [-1.53, -7.953, 7.865], [6.124, -5.302, 7.865], [3.062, -5.302, 7.865], [0.001, -5.302, 7.865], [-3.061, -5.302, 7.865], [7.655, -2.651, 7.865], [4.593, -2.651, 7.865], [1.532, -2.651, 7.865], [-1.53, -2.651, 7.865], [-4.592, -7.953, 7.865], [1.531, -6.186, 9.128], [-1.53, -6.186, 9.128], [6.124, -8.837, 9.128], [3.062, -3.534, 9.128], [0.0, -3.534, 9.128], [7.654, -6.186, 9.128], [4.593, -6.186, 9.128], [0.0, -8.837, 9.128], [1.531, -0.883, 9.128], [9.185, -3.534, 9.128], [6.124, -3.534, 9.128], [3.062, -8.837, 9.128], [3.062, -7.07, 10.231], [0.0, -7.07, 10.231], [-3.061, -7.07, 10.231], [4.592, -4.418, 10.231], [1.531, -4.418, 10.231], [-1.531, -4.418, 10.231], [6.123, -7.07, 10.231], [6.123, -1.767, 10.231], [3.062, -1.767, 10.231], [0.0, -1.767, 10.231], [7.654, -4.418, 10.231], [4.592, -9.721, 10.231], [4.592, -7.954, 12.272], [1.531, -7.954, 12.272], [-1.531, -7.954, 12.272], [6.123, -5.303, 12.272], [3.062, -5.303, 12.272], [-0.0, -5.303, 12.272], [-3.062, -5.303, 12.272], [7.654, -2.651, 12.272], [4.592, -2.651, 12.272], [1.531, -2.651, 12.272], [-1.531, -2.651, 12.272], [0.0, 0.0, 12.272], [3.061, -7.068, 14.307], [0.005, -7.068, 14.31], [-3.056, -7.07, 14.306], [4.592, -4.416, 14.303], [1.531, -4.417, 14.311], [-1.52, -4.417, 14.307], [6.126, -7.067, 14.298], [6.126, -1.762, 14.306], [3.064, -1.763, 14.304], [0.005, -1.767, 14.309], [7.659, -4.416, 14.302], [4.593, -9.72, 14.303], [1.53, -6.19, 15.424], [-1.519, -6.188, 15.416], [6.125, -8.838, 15.406], [3.06, -3.533, 15.414], [0.006, -3.538, 15.425], [7.663, -6.184, 15.407], [4.593, -6.184, 15.407], [0.004, -8.835, 15.416], [1.538, -0.884, 15.418], [9.187, -3.538, 15.415], [6.126, -3.532, 15.407], [3.06, -8.839, 15.417], [4.585, -7.95, 16.681], [1.524, -7.945, 16.736], [-1.512, -7.952, 16.718], [6.136, -5.296, 16.688], [3.043, -5.3, 16.716], [0.017, -5.316, 16.737], [-3.046, -5.297, 16.685], [7.656, -2.658, 16.713], [4.592, -2.645, 16.697], [1.536, -2.643, 16.708], [-1.526, -2.645, 16.721], [-4.598, -7.959, 16.705], [3.035, -7.061, 18.012], [0.026, -7.073, 18.1], [-3.056, -7.074, 17.975], [4.579, -4.416, 17.962], [1.54, -4.44, 18.037], [-1.522, -4.439, 17.998], [6.144, -7.045, 17.946], [6.127, -1.787, 18.0], [3.072, -1.742, 17.996], [-0.014, -1.748, 18.018], [7.676, -4.421, 18.038], [4.59, -9.731, 17.988], [1.561, -6.172, 19.232], [-1.558, -6.208, 19.1], [6.125, -8.792, 19.036], [3.053, -3.489, 19.106], [0.017, -3.519, 19.084], [7.686, -6.201, 19.115], [4.588, -6.184, 19.039], [0.036, -8.882, 19.132], [1.508, -0.862, 19.102], [9.174, -3.498, 19.18], [6.095, -3.59, 19.085], [3.084, -8.835, 19.088], [4.663, -7.946, 21.078], [2.192, -8.04, 21.419], [-1.54, -8.783, 21.237], [5.997, -5.818, 21.152], [3.46, -4.939, 21.189], [-0.713, -5.054, 21.267], [7.526, -7.946, 21.151], [7.17, -2.529, 21.164], [4.668, -2.763, 21.19], [1.459, -2.693, 21.17], [9.632, -5.274, 21.232], [6.189, -10.08, 21.206], [8.348, -12.396, 23.482], [-0.218, -12.052, 23.414], [1.801, -9.938, 23.47], [3.893, -11.944, 23.088], [6.145, -14.247, 23.374], [8.077, -16.51, 23.022], [1.881, -14.193, 23.506], [3.938, -16.301, 23.437], [10.525, -10.446, 23.228], [-0.484, -16.034, 23.505], [6.247, -10.232, 23.619], [8.459, -10.36, 25.46], [10.482, -12.544, 25.437], [1.941, -7.881, 25.411], [4.044, -10.148, 25.45], [6.174, -12.316, 25.465], [8.274, -14.522, 25.374], [1.884, -12.058, 25.412], [3.989, -14.172, 25.413], [6.073, -16.376, 25.365], [-0.383, -13.98, 25.453], [1.737, -16.134, 25.501], [8.336, -12.41, 27.437], [-0.292, -11.928, 27.437], [1.935, -10.0, 27.437], [4.022, -12.169, 27.437], [6.11, -14.338, 27.437], [8.197, -16.508, 27.437], [1.796, -14.098, 27.437], [3.883, -16.267, 27.437], [10.563, -10.482, 27.437], [-0.431, -16.026, 27.437], [6.249, -10.241, 27.437], [8.406, -10.362, 29.474], [10.493, -12.531, 29.474], [2.005, -7.951, 29.474], [4.092, -10.12, 29.474], [6.179, -12.29, 29.474], [8.267, -14.459, 29.474], [1.865, -12.049, 29.474], [3.953, -14.218, 29.474], [6.04, -16.387, 29.474], [-0.361, -13.977, 29.474], [1.726, -16.146, 29.474]]}, "structure_relaxed_by_DFT": {"cell_angstrom": [[-4.592, -7.954, 0.0], [10.715, -2.651, 0.0], [0.0, 0.0, 34.974]], "elements": ["Ti", "Ti", "Ti", "Ti", "Ti", "Ti", "Ti", "Ti", "Ti", "Ti", "Ti", "Ti", "C", "C", "C", "C", "C", "C", "C", "C", "C", "C", "C", "C", "Ti", "Ti", "Ti", "Ti", "Ti", "Ti", "Ti", "Ti", "Ti", "Ti", "Ti", "Ti", "C", "C", "C", "C", "C", "C", "C", "C", "C", "C", "C", "C", "Ti", "Ti", "Ti", "Ti", "Ti", "Ti", "Ti", "Ti", "Ti", "Ti", "Ti", "Ti", "Si", "Si", "Si", "Si", "Si", "Si", "Si", "Si", "Si", "Si", "Si", "Si", "Ti", "Ti", "Ti", "Ti", "Ti", "Ti", "Ti", "Ti", "Ti", "Ti", "Ti", "Ti", "C", "C", "C", "C", "C", "C", "C", "C", "C", "C", "C", "C", "Ti", "Ti", "Ti", "Ti", "Ti", "Ti", "Ti", "Ti", "Ti", "Ti", "Ti", "Ti", "C", "C", "C", "C", "C", "C", "C", "C", "C", "C", "C", "C", "Ti", "Ti", "Ti", "Ti", "Ti", "Ti", "Ti", "Ti", "Ti", "Ti", "Ti", "Ti", "Si", "Si", "Si", "Si", "Si", "Si", "Si", "Si", "Si", "Si", "Si", "Si", "Ag", "Ag", "Ag", "Ag", "Ag", "Ag", "Ag", "Ag", "Ag", "Ag", "Ag", "Ag", "Ag", "Ag", "Ag", "Ag", "Ag", "Ag", "Ag", "Ag", "Ag", "Ag", "Ag", "Ag", "Ag", "Ag", "Ag", "Ag", "Ag", "Ag", "Ag", "Ag", "Ag", "Ag", "Ag", "Ag", "Ag", "Ag", "Ag", "Ag", "Ag", "Ag", "Ag", "Ag"], "positions_angstrom": [[1.532, -6.186, 5.5], [-1.53, -6.186, 5.5], [6.124, -8.837, 5.5], [3.063, -3.534, 5.5], [0.001, -3.534, 5.5], [7.655, -6.186, 5.5], [4.593, -6.186, 5.5], [0.001, -8.837, 5.5], [1.532, -0.883, 5.5], [9.186, -3.534, 5.5], [6.124, -3.534, 5.5], [3.063, -8.837, 5.5], [3.062, -7.069, 6.531], [0.001, -7.069, 6.531], [-3.061, -7.069, 6.531], [4.593, -4.418, 6.531], [1.532, -4.418, 6.531], [-1.53, -4.418, 6.531], [6.124, -7.069, 6.531], [6.124, -1.767, 6.531], [3.062, -1.767, 6.531], [0.001, -1.767, 6.531], [7.655, -4.418, 6.531], [4.593, -9.721, 6.531], [4.593, -7.953, 7.865], [1.532, -7.953, 7.865], [-1.53, -7.953, 7.865], [6.124, -5.302, 7.865], [3.062, -5.302, 7.865], [0.001, -5.302, 7.865], [-3.061, -5.302, 7.865], [7.655, -2.651, 7.865], [4.593, -2.651, 7.865], [1.532, -2.651, 7.865], [-1.53, -2.651, 7.865], [-4.592, -7.953, 7.865], [1.531, -6.186, 9.128], [-1.53, -6.186, 9.128], [6.124, -8.837, 9.128], [3.062, -3.534, 9.128], [0.0, -3.534, 9.128], [7.654, -6.186, 9.128], [4.593, -6.186, 9.128], [0.0, -8.837, 9.128], [1.531, -0.883, 9.128], [9.185, -3.534, 9.128], [6.124, -3.534, 9.128], [3.062, -8.837, 9.128], [3.062, -7.07, 10.231], [0.0, -7.07, 10.231], [-3.061, -7.07, 10.231], [4.592, -4.418, 10.231], [1.531, -4.418, 10.231], [-1.531, -4.418, 10.231], [6.123, -7.07, 10.231], [6.123, -1.767, 10.231], [3.062, -1.767, 10.231], [0.0, -1.767, 10.231], [7.654, -4.418, 10.231], [4.592, -9.721, 10.231], [4.592, -7.954, 12.272], [1.531, -7.954, 12.272], [-1.531, -7.954, 12.272], [6.123, -5.303, 12.272], [3.062, -5.303, 12.272], [0.0, -5.303, 12.272], [-3.062, -5.303, 12.272], [7.654, -2.651, 12.272], [4.592, -2.651, 12.272], [1.531, -2.651, 12.272], [-1.531, -2.651, 12.272], [0.0, 0.0, 12.272], [3.056, -7.072, 14.3], [0.002, -7.073, 14.303], [-3.06, -7.075, 14.299], [4.588, -4.421, 14.295], [1.528, -4.422, 14.303], [-1.525, -4.421, 14.301], [6.124, -7.072, 14.291], [6.124, -1.768, 14.299], [3.062, -1.768, 14.297], [0.0, -1.771, 14.302], [7.656, -4.421, 14.297], [4.59, -9.725, 14.296], [1.527, -6.191, 15.417], [-1.526, -6.188, 15.411], [6.121, -8.841, 15.4], [3.057, -3.537, 15.407], [0.002, -3.538, 15.418], [7.657, -6.188, 15.402], [4.589, -6.188, 15.401], [0.0, -8.838, 15.409], [1.532, -0.886, 15.41], [9.184, -3.54, 15.409], [6.124, -3.535, 15.402], [3.059, -8.839, 15.411], [4.585, -7.955, 16.662], [1.528, -7.953, 16.702], [-1.526, -7.958, 16.686], [6.124, -5.306, 16.667], [3.046, -5.304, 16.687], [0.006, -5.316, 16.702], [-3.054, -5.302, 16.668], [7.656, -2.66, 16.687], [4.592, -2.649, 16.675], [1.529, -2.649, 16.678], [-1.528, -2.65, 16.692], [-4.601, -7.958, 16.682], [3.037, -7.066, 17.979], [0.018, -7.073, 18.043], [-3.064, -7.077, 17.948], [4.579, -4.422, 17.936], [1.535, -4.438, 17.994], [-1.532, -4.439, 17.97], [6.13, -7.055, 17.928], [6.121, -1.783, 17.968], [3.068, -1.751, 17.958], [-0.015, -1.761, 17.978], [7.666, -4.419, 18.0], [4.592, -9.734, 17.961], [1.541, -6.184, 19.171], [-1.561, -6.21, 19.071], [6.12, -8.807, 19.019], [3.055, -3.504, 19.059], [0.012, -3.529, 19.046], [7.666, -6.197, 19.068], [4.583, -6.189, 19.02], [0.021, -8.872, 19.088], [1.513, -0.877, 19.059], [9.174, -3.524, 19.138], [6.096, -3.573, 19.048], [3.085, -8.842, 19.05], [4.643, -7.952, 21.025], [2.083, -8.056, 21.319], [-1.554, -8.659, 21.17], [5.993, -5.734, 21.113], [3.383, -4.935, 21.143], [-0.526, -5.161, 21.207], [7.588, -7.951, 21.095], [7.279, -2.584, 21.114], [4.686, -2.741, 21.134], [1.464, -2.692, 21.091], [9.502, -5.375, 21.157], [6.255, -10.204, 21.115], [8.302, -12.34, 23.377], [-0.228, -12.019, 23.342], [1.843, -9.953, 23.384], [4.018, -11.918, 23.07], [6.15, -14.241, 23.28], [8.047, -16.541, 22.988], [1.924, -14.159, 23.436], [4.005, -16.264, 23.361], [10.537, -10.479, 23.209], [-0.478, -15.991, 23.44], [6.283, -10.106, 23.528], [8.472, -10.332, 25.346], [10.486, -12.525, 25.312], [1.964, -7.865, 25.291], [4.073, -10.106, 25.332], [6.182, -12.265, 25.32], [8.28, -14.487, 25.245], [1.905, -12.028, 25.294], [4.013, -14.135, 25.295], [6.093, -16.352, 25.269], [-0.372, -13.942, 25.334], [1.762, -16.083, 25.394], [8.353, -12.376, 27.268], [-0.275, -11.894, 27.268], [1.951, -9.966, 27.268], [4.039, -12.135, 27.268], [6.126, -14.304, 27.268], [8.214, -16.473, 27.268], [1.812, -14.063, 27.268], [3.9, -16.232, 27.268], [10.579, -10.448, 27.268], [-0.414, -15.991, 27.268], [6.265, -10.206, 27.268], [8.422, -10.327, 29.306], [10.51, -12.496, 29.306], [2.021, -7.917, 29.306], [4.108, -10.086, 29.306], [6.196, -12.255, 29.306], [8.283, -14.424, 29.306], [1.882, -12.014, 29.306], [3.969, -14.184, 29.306], [6.056, -16.353, 29.306], [-0.345, -13.942, 29.306], [1.742, -16.112, 29.306]]}, "notes_on_the_results": {"known_limit": "The work to part is the strained film's, while the metal's surface energy is the unstrained one. The contact angle, the cap on the work of adhesion and any interface energy therefore mix the two, and may be biased where the strain changes the film's area by over 5%, as it does in this cell. The size of that bias wasn't calculated. "}, "run_times": ["search of a film's placings with PET-MAD (188 atoms): 164 s on 16 vCPUs (AMD EPYC).", "r²SCAN+rVV10 relaxation of a slab, 5 runs (44 to 188 atoms): 87 to 1,962 s each on 16 vCPUs (AMD EPYC, Intel Xeon)."]}